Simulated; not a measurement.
{"formula": "BiAlS3", "space_group": "Ama2", "property": "electric field gradients and quadrupole couplings", "method": {"name": "r²SCAN+rVV10", "program": "dft", "known_error": "In our tests on 74 crystals, 83 quadrupole couplings of various elements lay typically 10% from the measured ones, and within 25% four times in five, though small ones can be far off."}, "notes": ["The gradients are for atoms at rest. Vzz is the tensor's principal value of largest size. A coupling is the size of eQVzz/h, for the isotope's tabulated quadrupole moment Q (Stone, IAEA, INDC(NDS)-0833, 2021, and for Bi arXiv:2503.19488). A site's number counts its element's sites in the structure's order. The gradients are calculated with harder PAW data than usual, which can change the gradients at elements other than Bi by about a tenth.", "Spin–orbit coupling is left out, which can move the gradients at and beside Bi. In our tests it moved some heavy elements' by next to nothing, and Bi's in Bi₂Se₃ by over half.", "The remaining notes are on the crystal's structure and ground state.", "Without spin–orbit coupling, the gap in r²SCAN+rVV10 of a compound of Pb, Bi or Po can be far wider than the real one, as it is in PbTe and Bi₂Te₃.", "With spin–orbit coupling a gap in r²SCAN+rVV10 is usually too narrow, so it needn't be nearer the real one than the gap without."], "caution": "Some of these results are doubtful; see the notes after them.", "structure": {"cell": {"a": 3.872, "b": 21.323, "c": 6.219}, "sites": [["Bi", "4b", 0.25, 0.1634, 0], ["Al", "4b", 0.25, 0.3862, 0.0546], ["S", "4b", 0.25, 0.0711, 0.7024], ["S", "4b", 0.25, 0.29, 0.2064], ["S", "4b", 0.25, 0.4066, 0.7055]], "relaxed_in": "r²SCAN+rVV10", "starting_structure": "a calculated one from the Alexandria database"}, "values": {"sites": {"Bi": {"Vzz_1e21_V_per_m2": -3.21, "asymmetry": 0.53, "Vzz_axis": "along a", "isotope": "209Bi", "quadrupole_coupling_size_MHz": 32.7, "highest_NQR_line_MHz": 5.33}, "Al": {"Vzz_1e21_V_per_m2": -2.14, "asymmetry": 0.64, "isotope": "27Al", "quadrupole_coupling_size_MHz": 7.59, "highest_NQR_line_MHz": 2.13}, "S1": {"Vzz_1e21_V_per_m2": -7.42, "asymmetry": 0.0, "isotope": "33S", "quadrupole_coupling_size_MHz": 12.5, "highest_NQR_line_MHz": 6.23}, "S2": {"Vzz_1e21_V_per_m2": -3.77, "asymmetry": 0.67, "isotope": "33S", "quadrupole_coupling_size_MHz": 6.32, "highest_NQR_line_MHz": 3.39}, "S3": {"Vzz_1e21_V_per_m2": 3.86, "asymmetry": 0.84, "isotope": "33S", "quadrupole_coupling_size_MHz": 6.48, "highest_NQR_line_MHz": 3.6}}}, "ground_state": {"method": "r²SCAN+rVV10", "program": "dft", "energy_above_hull_meV_per_atom": 50, "magnetic_order": "none"}, "notes_on_the_results": {"notes": ["By Löwdin's projections, Bi's p orbital along the axis of Vzz holds 0.72 electrons, and the two across it 0.70 each on average. These counts move charge from anions to cations, so they compare only between sites with like neighbours, and to about 0.03 electron. In our tests an imbalance of under 0.2 electron followed the gradient poorly.", "Where the asymmetry is near 1, Vzz's sign and axis say little.", "The remaining notes are on the crystal's structure and ground state.", "Learned potentials relaxed some other structures of this formula and put them higher, and DFT didn't calculate them, so one may still be lower."]}, "run_times": {"this_property": ["r²SCAN+rVV10 single point with electric field gradients (10 atoms, 144 k-points, 800 eV cutoff): 76 s on 4 vCPUs (AMD EPYC).", "r²SCAN+rVV10 single point (10 atoms, 144 k-points): 37 s on 4 vCPUs (AMD EPYC).", "Together these used 7.5 vCPU-minutes."]}}